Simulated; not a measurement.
{"formula": "KYbW2O8", "space_group": "C2/c", "property": "a calculation that gave no result", "of": "the electronic and static permittivities, Born charges and optical vibrations at Γ", "method": {"name": "the dielectric response, starting from the crystal as relaxed in r²SCAN+D3", "program": "our DFT code", "in_general": "Perturbation theory gives the electronic permittivity and, except in most magnets, the Born charges. Where it can't take the ground state's functional, another stands in. Harmonic vibrations give the ions' part. Against measurements, r²SCAN's electronic permittivity was typically 5% off (HSE06's 2%), at worst 31% high or 66% low, and the top frequency 3%. Across 120 crystals, r²SCAN's static permittivity was typically 4% off below 20, and 21% above. Our DFT code gives the electrons' response and force constants. A repeat uses VASP. Our own scripts take slopes where runs give only forces or Berry phases, impose symmetry and sum rules, find the modes, and apply Gonze and Lee's formulas."}, "notes": ["Its times may leave out other runs that it had begun."], "structure": {"cell": {"a": 10.575, "b": 10.23, "c": 7.464, "beta": 130.68}, "sites": [["K", "4e", 0, 0.2008, 0.25], ["Yb", "4e", 0, 0.7725, 0.25], ["W", "8f", 0.1982, 0.4998, 0.7351], ["O", "8f", 0.0228, 0.3905, 0.9684], ["O", "8f", 0.1234, 0.0824, 0.6873], ["O", "8f", 0.1921, 0.4238, 0.4448], ["O", "8f", 0.2225, 0.1592, 0.1238]], "relaxed_in": "r²SCAN+D3", "starting_structure": "a calculated one from the Materials Project"}, "notes_on_the_results": {"notes": ["The electrons did not reach self-consistency."]}, "run_times": {"this_calculation": ["Our DFT code, r²SCAN+D3 finite-difference Γ-point phonons with their ground state, with its SCF unconverged (48 atoms, 48 k-points, spin-polarised): 13 min on 16 vCPUs (AMD EPYC).", "Our DFT code, r²SCAN+D3 single point with Berry-phase polarisation, with its SCF unconverged, 2 runs (48 atoms, 75 k-points, spin-polarised): 6.0 to 9.0 min each on 16 vCPUs (AMD EPYC).", "Together these used 7.5 vCPU-hours."]}}